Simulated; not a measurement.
{"formula": "Y8CTe4S3", "space_group": "R-3m", "property": "band gap", "method": {"name": "HSE06, without phonons or spin–orbit coupling, but for the values that name the coupling", "program": "dft", "known_error": "In our tests HSE06 closed several narrow gaps, of up to 0.3 eV, and an optical one of 0.75 eV. A zero can also be false where the real crystal has a lower symmetry."}, "notes": ["The calculation keeps the crystal's symmetry, so it could miss a gap that needs orbitals or charges to order, or atoms to pair."], "values": {"band_gap_eV": 0.0, "band_gap_with_spin_orbit_eV": 0.0}, "structure": {"cell": {"a": 8.063, "c": 20.868}, "sites": [["Y", "6c", 0, 0, 0.2646], ["Y", "18h", 0.1533, 0.8467, 0.0657], ["C", "3a", 0, 0, 0], ["Te", "3b", 0, 0, 0.5], ["Te", "9d", 0.5, 0, 0.5], ["S", "9e", 0.5, 0, 0]], "relaxed_in": "r²SCAN", "starting_structure": "a calculated one from the Alexandria database"}, "ground_state": {"method": "r²SCAN", "program": "dft", "energy_above_hull_meV_per_atom": 20, "band_gap_eV": 0.0, "band_gap_with_spin_orbit_eV": 0.0, "magnetic_order": "none"}, "notes_on_the_results": {"notes": ["When HSE06 is made self-consistent with spin–orbit coupling, there is still no gap."]}, "run_times": {"this_property": ["HSE06 single point with band energies (16 atoms, 50 k-points, bands at 9 k-points): 84 s on 16 vCPUs (Intel Xeon).", "r²SCAN+SOC single point with band energies (16 atoms, 4×4×4 k-mesh, with a search for the band edges over many further k-points): 31 s on 16 vCPUs (Intel Xeon).", "HSE06+SOC single point with band energies (16 atoms, 50 k-points, bands at 3 k-points): 7.5 min on 32 vCPUs (Intel Xeon).", "Together these used 4.5 vCPU-hours."]}}